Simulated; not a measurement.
{"formula": "Y3ScMg2", "space_group": "P4/mmm", "property": "relaxed structure and formation energy", "method": {"name": "r²SCAN", "program": "dft", "known_error": "On alloys and other crystals with few anions or none in our tests, it missed measured formation enthalpies by 0.05 eV per atom and volumes by 1.5% on average. Its competing phases and elements may have used any of our builds. Put on one zero, their energies agreed within 0.13 meV per atom in nine of ten, but about one magnetic run in fifty ended in another state."}, "notes": ["A learned potential took the relaxation's first steps, and DFT finished it. No distortion of lower symmetry was looked for, except any that an order of spins or orbitals brings, so the crystal may be unstable against one.", "The hull is built from a list of measured and predicted phases of these elements, in the same method. Most of those were relaxed by a learned potential and then loosely by DFT, which in a few left the potential's cell as it was.", "In our tests the cohesive energies of 22 transition metals missed by 0.4 eV per atom on average, and a compound carries its elements' errors in proportion.", "The states at the Fermi level are averaged over about 0.1 eV.", "A label such as Y1 counts that element's sites, in the structure's order.", "The formation energy is relative to hcp Y (ferromagnetic in r²SCAN, unlike the real metal; the moments lower that metal by about 40 meV per Y atom), hcp Sc (ferromagnetic in r²SCAN, unlike the real metal; the moments lower that metal by about 40 meV per Sc atom) and hcp Mg.", "Our list of phases has no other structure of this formula, so none was compared.", "r²SCAN can give a metal moments that are too large, or that the real one lacks, and can choose the wrong order."], "values": {"formation_energy_eV_per_atom": -0.046, "energy_above_hull_meV_per_atom": 29, "cohesive_energy_eV_per_atom": 3.35, "band_gap_eV": 0.0, "states_at_fermi_level_per_eV_per_atom": 0.98, "unenhanced_sommerfeld_coefficient_mJ_per_K2_per_mol_of_atoms": 2.3, "density_g_per_cm3": 3.52, "volume_Å3_per_atom": 28.3, "magnetic_order": "antiferromagnetic", "kind_of_order_is_decided_in_this_method": true, "net_moment_μB_per_formula_unit": 0.0, "dimensions_of_bonding": 3, "is_polar": false, "nearest_neighbours_Å": {"Y–Mg": 3.31, "Y–Sc": 3.37}, "neighbours": {"Y1": "8 Mg at 3.31 Å and 4 Y at 3.75 Å", "Y2": "4 Mg at 3.31 Å, 4 Sc at 3.37 Å and 4 Y at 3.75 Å", "Sc": "8 Y at 3.37 Å and 4 Sc at 3.75 Å", "Mg": "8 Y at 3.31 Å"}, "shortest_distances_of_other_pairs_Å": {"Mg–Mg": 3.75}, "lowest_mixture_of_other_formulas": [{"formula": "YMg", "space_group": "Pm-3m", "share_of_atoms": 0.667, "formation_energy_eV_per_atom": -0.112, "structure_is_from": "the Materials Project"}, {"formula": "Sc", "share_of_atoms": 0.167}, {"formula": "Y", "share_of_atoms": 0.167}], "energy_above_that_mixture_meV_per_atom": 29}, "structure": {"cell": {"a": 3.75, "c": 12.074}, "sites": [["Y", "1a", 0, 0, 0], ["Y", "2g", 0, 0, 0.3279], ["Sc", "1d", 0.5, 0.5, 0.5], ["Mg", "2h", 0.5, 0.5, 0.1635]], "relaxed_in": "r²SCAN", "before_relaxation": {"source": "a calculated one from the Alexandria database", "space_group": "P4/mmm", "cell": {"a": 3.655, "c": 12.57}, "sites": [["Y", "1a", 0, 0, 0], ["Y", "2g", 0, 0, 0.3295], ["Sc", "1d", 0.5, 0.5, 0.5], ["Mg", "2h", 0.5, 0.5, 0.1632]]}}, "run_times": {"relaxation_and_ground_state": ["The learned potential PET-MAD, first guess at the structure, which DFT may not use (6 atoms): 13 s on 4 vCPUs (AMD EPYC).", "r²SCAN single point, 10 runs: from 11 s (6 atoms, 50 k-points, spin-polarised) to 94 s (12 atoms, 98 k-points, spin-polarised, light settings) on 4 vCPUs (Intel Xeon), summing to 7.5 min.", "r²SCAN single point, 5 runs (spin-polarised): from 13 s (12 atoms, 128 k-points, light settings) to 42 s (24 atoms, 128 k-points) on 16 vCPUs, summing to 1.8 min.", "r²SCAN relaxation, 2 runs (spin-polarised, 4 steps): 12 s (6 atoms, 256 k-points) and 28 s (24 atoms, 64 k-points) on 16 vCPUs (AMD EPYC).", "r²SCAN single point with band energies (12 atoms, 256 k-points, bands at 96 k-points, spin-polarised): 21 s on 16 vCPUs (AMD EPYC).", "Together these used 75 vCPU-minutes."]}}